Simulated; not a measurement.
{"formula": "ScPd5Ag2", "space_group": "I4/mmm", "property": "electric field gradients and quadrupole couplings", "method": {"name": "r²SCAN", "program": "our DFT code", "known_error": "In our tests on 74 crystals, 83 quadrupole couplings of various elements lay typically 10% from the measured ones, and within 25% four times in five, though small ones can be far off."}, "notes": ["The gradients are for atoms at rest. Vzz is the tensor's principal value of largest size. A coupling is the size of eQVzz/h, for the isotope's tabulated quadrupole moment Q (Stone, IAEA, INDC(NDS)-0833, 2021). A site's number counts its element's sites in the structure's order."], "caution": "Some of these results are doubtful; see the notes after them.", "values": {"sites": {"Sc": {"Vzz_1e21_V_per_m2": -0.03}, "Pd1": {"Vzz_1e21_V_per_m2": -7.95, "asymmetry": 0.0, "isotope": "105Pd", "quadrupole_coupling_size_MHz": 127, "highest_NQR_line_MHz": 38.1}, "Pd2": {"Vzz_1e21_V_per_m2": -5.37, "asymmetry": 0.06, "isotope": "105Pd", "quadrupole_coupling_size_MHz": 85.6, "highest_NQR_line_MHz": 25.7}, "Ag": {"Vzz_1e21_V_per_m2": -1.35, "asymmetry": 0.0}}}, "structure": {"cell": {"a": 4.027, "c": 15.673}, "sites": [["Sc", "2a", 0, 0, 0], ["Pd", "2b", 0, 0, 0.5], ["Pd", "8g", 0, 0.5, 0.1224], ["Ag", "4e", 0, 0, 0.2505]], "relaxed_in": "r²SCAN", "starting_structure": "a calculated one from the Alexandria database"}, "ground_state": {"method": "r²SCAN", "program": "our DFT code", "energy_above_hull_meV_per_atom": 0, "magnetic_order": "none"}, "notes_on_the_results": {"notes": ["At Sc, a coarser mesh of k-points changes the gradient by 32%.", "The gradient at Pd1 and Pd2 is what is left of large parts that cancel. In our repeats of gradients over 0.3 × 10²¹ V/m² that passed our other checks, our DFT code's and VASP's sizes differed by over a quarter at 3 of 36 sites of Pd and 12 of 55 of Pt.", "At Pd1, Pd2 and Ag, a coarser mesh of k-points may change the gradient by up to a quarter, or by 0.04 × 10²¹ V/m² where it is small.", "At Sc the asymmetry comes out as 0.00, with Vzz along c, and 45Sc's coupling and highest NQR line as 0.156 and 0.033 MHz. Only Vzz is given as a value, and it shows only that the gradient is near zero, since in a metal so small a one may be mostly the k-mesh's noise."]}, "run_times": {"this_property": ["Our DFT code, r²SCAN single point with electric field gradients (8 atoms, 3,087 k-points): 16 s on 16 vCPUs (AMD EPYC).", "Our DFT code, r²SCAN single point with electric field gradients (8 atoms, 1,600 k-points): 31 s on 4 vCPUs (AMD EPYC).", "Together these used 6.3 vCPU-minutes."]}}